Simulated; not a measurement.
{"material": "amorphous Ti₀.₇B₀.₃O₁.₅₉N₀.₁₈ on GaN", "family": "amorphous insulators on GaN and silicon carbide", "design": {"channel": "GaN", "host": "Ti", "guest": "B", "share": 0.3, "nitrogen": 0.1}, "what": "one periodic stack of amorphous Ti₀.₇B₀.₃O₁.₅₉N₀.₁₈ and GaN(0001), with two interfaces", "formula": "Ga120Ti30B13H18N129O75", "method": "Quenched from the melt with the learned potential PET-MAD, and partly relaxed in r²SCAN with the channel's inner planes held. The barriers use this stack's line-up, HSE06 edges for the channel, and dielectric-dependent PBE0 edges for the vibrating glass. The channel is two mirrored halves, whose backs are capped with hydrogen and face each other across a gap.", "check_against_measurements": {"summary": "Barriers for holes were compared with 18 photoemission values from three groups, mostly of simple oxides on GaN. A change of insulator within one group's values was 0.63 eV off, against 1.03 eV for predicting no change, but among the metal oxides alone it was hardly better than predicting no change. Barriers for electrons failed the same check (1.6 eV off, no better than no change), and oxynitrides, the interface's own dipole and the other properties are unchecked.", "properties": {"barrier for holes": {"bar": "missed, with an error in a change of 0.63 eV, where 0.5 was allowed and predicting no change gives 1.03", "least_change_taken_as_resolved": "0.65 eV"}}, "failed": {"barrier for electrons": "an error in a change of 1.63 eV, against a bar of 0.50 and 1.60 for predicting no change"}}, "known_limit": "Against 12 measured cases on GaN and SiC, ten of this method's conduction edges were within about 0.8 eV, as often high as low. MgO's was about 3 eV too low, and that of an oxide of Al and Ti 1.5 eV too high. So a change in the barrier for electrons between insulators was no better than predicting none.", "caveats": ["By our own rule, a cell is partly crystallised if its cations' strongest Bragg peak is over half a perfect crystal's. Glassy ones have 0.15 to 0.4 of it, and some lie between.", "The hybrid's gaps of these glasses can miss those of real films by about 2 eV either way. Silica's is 9.9 eV against a measured 8.9 (Afanas'ev and Stesmans, 2000), and MgO's barriers on GaN are 2.3 eV for holes and 0.1 for electrons, against a measured 1.2 and 2.8 (Supardan and colleagues, 2019)."], "against_photoemission": "This very pair wasn't compared. In the check's TiO₂ on GaN, the insulator's conduction edge over the channel's valence edge is 0.53 eV above one group's measured value, and the barrier for holes is 0.34 eV above one group's measured value. Nitrogen moves the valence edge, and this design may miss by another amount.", "quench_ps": 13.8, "partly_crystallised": false, "strongest_bragg_peak_of_the_cations": 0.234, "barriers_ev": {"electrons": 0.758, "holes": 0.73}, "r2scan_gap_at_one_k_point_ev": 2.233, "largest_force_left_ev_angstrom": 0.081, "structure_from_learned_potential": {"lattice_angstrom": [[9.567, 5.524, 0.0], [-9.567, 5.524, 0.0], [0.0, 0.0, 44.621]], "sites_fractional": [["Ga", 0.9937, 0.511, 0.6311], ["Ga", 0.1699, 0.8351, 0.6304], ["Ga", 0.9932, 0.0018, 0.6263], ["Ga", 0.1621, 0.3288, 0.6262], ["Ga", 0.3298, 0.6692, 0.6262], ["Ga", 0.3199, 0.1613, 0.6273], ["Ga", 0.4944, 0.4979, 0.6264], ["Ga", 0.6619, 0.8401, 0.626], ["Ga", 0.4944, 0.0039, 0.6294], ["Ga", 0.6573, 0.3371, 0.6294], ["Ga", 0.8331, 0.6722, 0.6288], ["Ga", 0.8309, 0.1698, 0.6324], ["N", 0.1615, 0.666, 0.6142], ["N", 0.3312, 0.001, 0.6138], ["N", 0.1585, 0.1647, 0.6115], ["N", 0.3283, 0.4992, 0.6133], ["N", 0.4946, 0.8384, 0.6137], ["N", 0.4889, 0.328, 0.6136], ["N", 0.6608, 0.669, 0.6143], ["N", 0.8289, 0.0066, 0.6126], ["N", 0.6653, 0.1715, 0.6167], ["N", 0.8248, 0.5016, 0.6145], ["N", 0.0038, 0.8369, 0.6152], ["N", 0.9952, 0.3388, 0.6176], ["Ga", 0.1653, 0.6664, 0.5707], ["Ga", 0.3331, 0.9996, 0.5705], ["Ga", 0.1661, 0.1663, 0.5691], ["Ga", 0.3329, 0.4997, 0.5699], ["Ga", 0.4994, 0.8345, 0.5701], ["Ga", 0.4986, 0.3319, 0.5702], ["Ga", 0.6663, 0.667, 0.5704], ["Ga", 0.8333, 0.0019, 0.5698], ["Ga", 0.6669, 0.1672, 0.5718], ["Ga", 0.8322, 0.5, 0.5709], ["Ga", 0.0015, 0.8339, 0.571], ["Ga", 0.9983, 0.334, 0.5717], ["N", 0.0, 0.5, 0.5563], ["N", 0.1667, 0.8333, 0.5563], ["N", 0.0, 0.0, 0.5563], ["N", 0.1667, 0.3333, 0.5563], ["N", 0.3333, 0.6667, 0.5563], ["N", 0.3333, 0.1667, 0.5563], ["N", 0.5, 0.5, 0.5563], ["N", 0.6667, 0.8333, 0.5563], ["N", 0.5, 0.0, 0.5563], ["N", 0.6667, 0.3333, 0.5563], ["N", 0.8333, 0.6667, 0.5563], ["N", 0.8333, 0.1667, 0.5563], ["Ga", 0.0, 0.5, 0.5124], ["Ga", 0.1667, 0.8333, 0.5124], ["Ga", 0.0, 0.0, 0.5124], ["Ga", 0.1667, 0.3333, 0.5124], ["Ga", 0.3333, 0.6667, 0.5124], ["Ga", 0.3333, 0.1667, 0.5124], ["Ga", 0.5, 0.5, 0.5124], ["Ga", 0.6667, 0.8333, 0.5124], ["Ga", 0.5, 0.0, 0.5124], ["Ga", 0.6667, 0.3333, 0.5124], ["Ga", 0.8333, 0.6667, 0.5124], ["Ga", 0.8333, 0.1667, 0.5124], ["N", 0.1667, 0.6667, 0.498], ["N", 0.3333, 1.0, 0.498], ["N", 0.1667, 0.1667, 0.498], ["N", 0.3333, 0.5, 0.498], ["N", 0.5, 0.8333, 0.498], ["N", 0.5, 0.3333, 0.498], ["N", 0.6667, 0.6667, 0.498], ["N", 0.8333, 1.0, 0.498], ["N", 0.6667, 0.1667, 0.498], ["N", 0.8333, 0.5, 0.498], ["N", 0.0, 0.8333, 0.498], ["N", 1.0, 0.3333, 0.498], ["Ga", 0.1667, 0.6667, 0.4542], ["Ga", 0.3333, 1.0, 0.4542], ["Ga", 0.1667, 0.1667, 0.4542], ["Ga", 0.3333, 0.5, 0.4542], ["Ga", 0.5, 0.8333, 0.4542], ["Ga", 0.5, 0.3333, 0.4542], ["Ga", 0.6667, 0.6667, 0.4542], ["Ga", 0.8333, 1.0, 0.4542], ["Ga", 0.6667, 0.1667, 0.4542], ["Ga", 0.8333, 0.5, 0.4542], ["Ga", 0.0, 0.8333, 0.4542], ["Ga", 1.0, 0.3333, 0.4542], ["N", 0.0, 0.5, 0.4398], ["N", 0.1667, 0.8333, 0.4398], ["N", 0.0, 0.0, 0.4398], ["N", 0.1667, 0.3333, 0.4398], ["N", 0.3333, 0.6667, 0.4398], ["N", 0.3333, 0.1667, 0.4398], ["N", 0.5, 0.5, 0.4398], ["N", 0.6667, 0.8333, 0.4398], ["N", 0.5, 0.0, 0.4398], ["N", 0.6667, 0.3333, 0.4398], ["N", 0.8333, 0.6667, 0.4398], ["N", 0.8333, 0.1667, 0.4398], ["Ga", 0.0, 0.5, 0.396], ["Ga", 0.1667, 0.8333, 0.396], ["Ga", 0.0, 0.0, 0.396], ["Ga", 0.1667, 0.3333, 0.396], ["Ga", 0.3333, 0.6667, 0.396], ["Ga", 0.3333, 0.1667, 0.396], ["Ga", 0.5, 0.5, 0.396], ["Ga", 0.6667, 0.8333, 0.396], ["Ga", 0.5, 0.0, 0.396], ["Ga", 0.6667, 0.3333, 0.396], ["Ga", 0.8333, 0.6667, 0.396], ["Ga", 0.8333, 0.1667, 0.396], ["N", 0.1667, 0.6667, 0.3816], ["N", 0.3333, 1.0, 0.3816], ["N", 0.1667, 0.1667, 0.3816], ["N", 0.3333, 0.5, 0.3816], ["N", 0.5, 0.8333, 0.3816], ["N", 0.5, 0.3333, 0.3816], ["N", 0.6667, 0.6667, 0.3816], ["N", 0.8333, 1.0, 0.3816], ["N", 0.6667, 0.1667, 0.3816], ["N", 0.8333, 0.5, 0.3816], ["N", 0.0, 0.8333, 0.3816], ["N", 1.0, 0.3333, 0.3816], ["H", 0.3333, 1.0, 0.3588], ["H", 0.1667, 0.1667, 0.3588], ["H", 0.3333, 0.5, 0.3588], ["H", 0.5, 0.8333, 0.3588], ["H", 0.6667, 0.6667, 0.3588], ["H", 0.6667, 0.1667, 0.3588], ["H", 0.8333, 0.5, 0.3588], ["H", 0.0, 0.8333, 0.3588], ["H", 1.0, 0.3333, 0.3588], ["Ga", 0.9956, 0.5048, 0.0032], ["Ga", 0.1689, 0.8322, 0.9995], ["Ga", 0.9985, 0.9982, 0.0009], ["Ga", 0.16, 0.3292, 0.003], ["Ga", 0.3297, 0.6628, 0.0001], ["Ga", 0.3268, 0.1708, 0.9986], ["Ga", 0.4996, 0.4997, 0.0014], ["Ga", 0.667, 0.8355, 0.9999], ["Ga", 0.4979, 0.004, 0.9967], ["Ga", 0.6632, 0.3325, 0.0], ["Ga", 0.832, 0.6643, 0.9984], ["Ga", 0.8343, 0.1708, 0.9999], ["N", 0.1694, 0.668, 0.0159], ["N", 0.3328, 0.0054, 0.0129], ["N", 0.1611, 0.1628, 0.016], ["N", 0.3304, 0.4968, 0.0143], ["N", 0.4978, 0.8342, 0.0119], ["N", 0.4962, 0.3313, 0.014], ["N", 0.6669, 0.6687, 0.0146], ["N", 0.8321, 0.0032, 0.0143], ["N", 0.6649, 0.1655, 0.014], ["N", 0.8244, 0.4992, 0.0153], ["N", 0.0001, 0.829, 0.0137], ["N", 0.9973, 0.3374, 0.015], ["Ga", 0.1677, 0.6676, 0.0588], ["Ga", 0.3337, 0.0012, 0.0571], ["Ga", 0.1664, 0.1653, 0.0589], ["Ga", 0.3333, 0.5, 0.0584], ["Ga", 0.5, 0.8342, 0.0572], ["Ga", 0.4994, 0.3324, 0.058], ["Ga", 0.6676, 0.6673, 0.0581], ["Ga", 0.8333, 0.0007, 0.0581], ["Ga", 0.6661, 0.1661, 0.0577], ["Ga", 0.8312, 0.5002, 0.0586], ["Ga", 0.0001, 0.832, 0.0577], ["Ga", 0.9991, 0.3335, 0.0588], ["N", 0.0, 0.5, 0.0725], ["N", 0.1667, 0.8333, 0.0725], ["N", 0.0, 0.0, 0.0725], ["N", 0.1667, 0.3333, 0.0725], ["N", 0.3333, 0.6667, 0.0725], ["N", 0.3333, 0.1667, 0.0725], ["N", 0.5, 0.5, 0.0725], ["N", 0.6667, 0.8333, 0.0725], ["N", 0.5, 0.0, 0.0725], ["N", 0.6667, 0.3333, 0.0725], ["N", 0.8333, 0.6667, 0.0725], ["N", 0.8333, 0.1667, 0.0725], ["Ga", 0.0, 0.5, 0.1164], ["Ga", 0.1667, 0.8333, 0.1164], ["Ga", 0.0, 0.0, 0.1164], ["Ga", 0.1667, 0.3333, 0.1164], ["Ga", 0.3333, 0.6667, 0.1164], ["Ga", 0.3333, 0.1667, 0.1164], ["Ga", 0.5, 0.5, 0.1164], ["Ga", 0.6667, 0.8333, 0.1164], ["Ga", 0.5, 0.0, 0.1164], ["Ga", 0.6667, 0.3333, 0.1164], ["Ga", 0.8333, 0.6667, 0.1164], ["Ga", 0.8333, 0.1667, 0.1164], ["N", 0.1667, 0.6667, 0.1308], ["N", 0.3333, 1.0, 0.1308], ["N", 0.1667, 0.1667, 0.1308], ["N", 0.3333, 0.5, 0.1308], ["N", 0.5, 0.8333, 0.1308], ["N", 0.5, 0.3333, 0.1308], ["N", 0.6667, 0.6667, 0.1308], ["N", 0.8333, 1.0, 0.1308], ["N", 0.6667, 0.1667, 0.1308], ["N", 0.8333, 0.5, 0.1308], ["N", 0.0, 0.8333, 0.1308], ["N", 1.0, 0.3333, 0.1308], ["Ga", 0.1667, 0.6667, 0.1746], ["Ga", 0.3333, 1.0, 0.1746], ["Ga", 0.1667, 0.1667, 0.1746], ["Ga", 0.3333, 0.5, 0.1746], ["Ga", 0.5, 0.8333, 0.1746], ["Ga", 0.5, 0.3333, 0.1746], ["Ga", 0.6667, 0.6667, 0.1746], ["Ga", 0.8333, 1.0, 0.1746], ["Ga", 0.6667, 0.1667, 0.1746], ["Ga", 0.8333, 0.5, 0.1746], ["Ga", 0.0, 0.8333, 0.1746], ["Ga", 1.0, 0.3333, 0.1746], ["N", 0.0, 0.5, 0.189], ["N", 0.1667, 0.8333, 0.189], ["N", 0.0, 0.0, 0.189], ["N", 0.1667, 0.3333, 0.189], ["N", 0.3333, 0.6667, 0.189], ["N", 0.3333, 0.1667, 0.189], ["N", 0.5, 0.5, 0.189], ["N", 0.6667, 0.8333, 0.189], ["N", 0.5, 0.0, 0.189], ["N", 0.6667, 0.3333, 0.189], ["N", 0.8333, 0.6667, 0.189], ["N", 0.8333, 0.1667, 0.189], ["Ga", 0.0, 0.5, 0.2328], ["Ga", 0.1667, 0.8333, 0.2328], ["Ga", 0.0, 0.0, 0.2328], ["Ga", 0.1667, 0.3333, 0.2328], ["Ga", 0.3333, 0.6667, 0.2328], ["Ga", 0.3333, 0.1667, 0.2328], ["Ga", 0.5, 0.5, 0.2328], ["Ga", 0.6667, 0.8333, 0.2328], ["Ga", 0.5, 0.0, 0.2328], ["Ga", 0.6667, 0.3333, 0.2328], ["Ga", 0.8333, 0.6667, 0.2328], ["Ga", 0.8333, 0.1667, 0.2328], ["N", 0.1667, 0.6667, 0.2472], ["N", 0.3333, 1.0, 0.2472], ["N", 0.1667, 0.1667, 0.2472], ["N", 0.3333, 0.5, 0.2472], ["N", 0.5, 0.8333, 0.2472], ["N", 0.5, 0.3333, 0.2472], ["N", 0.6667, 0.6667, 0.2472], ["N", 0.8333, 1.0, 0.2472], ["N", 0.6667, 0.1667, 0.2472], ["N", 0.8333, 0.5, 0.2472], ["N", 0.0, 0.8333, 0.2472], ["N", 1.0, 0.3333, 0.2472], ["H", 0.3333, 1.0, 0.27], ["H", 0.1667, 0.1667, 0.27], ["H", 0.3333, 0.5, 0.27], ["H", 0.5, 0.8333, 0.27], ["H", 0.6667, 0.6667, 0.27], ["H", 0.6667, 0.1667, 0.27], ["H", 0.8333, 0.5, 0.27], ["H", 0.0, 0.8333, 0.27], ["H", 1.0, 0.3333, 0.27], ["Ti", 0.6159, 0.6336, 0.9343], ["N", 0.6189, 0.0022, 0.8568], ["O", 0.4755, 0.9579, 0.7813], ["N", 0.8802, 0.0361, 0.8455], ["O", 0.2151, 0.8285, 0.9595], ["N", 0.7558, 0.2435, 0.8989], ["Ti", 0.1977, 0.3714, 0.7456], ["Ti", 0.5758, 0.6345, 0.7269], ["O", 0.8425, 0.2012, 0.958], ["Ti", 0.7929, 0.2767, 0.7817], ["B", 0.9786, 0.6109, 0.6961], ["O", 0.2628, 0.7503, 0.7375], ["O", 0.8581, 0.0662, 0.9097], ["Ti", 0.5905, 0.3863, 0.7518], ["O", 0.4556, 0.0354, 0.8908], ["N", 0.1282, 0.8635, 0.8543], ["N", 0.6301, 0.2394, 0.8055], ["Ti", 0.4337, 0.8103, 0.761], ["B", 0.5674, 0.8727, 0.8409], ["O", 0.9625, 0.9549, 0.9607], ["Ti", 0.1867, 0.2899, 0.8726], ["O", 0.8208, 0.2087, 0.6765], ["Ti", 0.6812, 0.1905, 0.9402], ["Ti", 0.4065, 0.083, 0.7999], ["Ti", 0.2853, 0.0481, 0.8745], ["Ti", 0.9838, 0.9439, 0.8567], ["O", 0.0187, 0.2781, 0.8798], ["Ti", 0.3377, 0.8945, 0.7011], ["O", 0.1091, 0.635, 0.7918], ["O", 0.3985, 0.2704, 0.8729], ["O", 0.1043, 0.4662, 0.7498], ["B", 0.339, 0.1445, 0.7326], ["N", 0.6582, 0.4588, 0.8363], ["O", 0.6037, 0.5439, 0.8981], ["O", 0.6738, 0.3271, 0.9586], ["B", 0.7689, 0.5962, 0.8241], ["O", 0.7813, 0.7291, 0.7269], ["Ti", 0.3291, 0.5833, 0.8369], ["O", 0.3618, 0.656, 0.6662], ["O", 0.939, 0.3988, 0.8036], ["O", 0.2061, 0.3026, 0.8308], ["O", 0.4468, 0.198, 0.754], ["O", 0.6028, 0.721, 0.6943], ["O", 0.4356, 0.7626, 0.8481], ["O", 0.582, 0.4536, 0.7133], ["O", 0.7327, 0.6773, 0.8079], ["O", 0.3585, 0.5122, 0.7232], ["Ti", 0.0016, 0.2594, 0.9263], ["Ti", 0.3485, 0.9335, 0.9301], ["B", 0.3802, 0.6948, 0.9329], ["O", 0.8313, 0.1197, 0.7868], ["O", 0.507, 0.9149, 0.7207], ["O", 0.7081, 0.8335, 0.958], ["Ti", 0.8167, 0.8665, 0.6893], ["O", 0.9073, 0.6399, 0.8294], ["B", 0.8381, 0.8398, 0.9571], ["O", 0.1133, 0.4557, 0.6864], ["O", 0.4934, 0.6928, 0.9235], ["O", 0.1431, 0.5304, 0.8339], ["O", 0.5466, 0.5106, 0.7679], ["O", 0.5779, 0.7587, 0.757], ["O", 0.4738, 0.5386, 0.8279], ["O", 0.0356, 0.7302, 0.7136], ["O", 0.6362, 0.3709, 0.6693], ["B", 0.5049, 0.0258, 0.8633], ["O", 0.8788, 0.7815, 0.8795], ["O", 0.01, 0.9571, 0.7105], ["Ti", 0.8374, 0.9646, 0.8077], ["O", 0.9894, 0.5703, 0.9659], ["O", 0.3222, 0.7584, 0.916], ["O", 0.8136, 0.7014, 0.9558], ["O", 0.24, 0.0001, 0.9121], ["B", 0.8209, 0.3736, 0.8886], ["O", 0.4793, 0.4669, 0.6683], ["Ti", 0.2991, 0.4936, 0.6834], ["O", 0.2984, 0.2037, 0.9587], ["Ti", 0.1179, 0.6276, 0.938], ["O", 0.69, 0.9279, 0.6644], ["N", 0.0435, 0.2297, 0.723], ["O", 0.7706, 0.9837, 0.7178], ["Ti", 0.886, 0.0993, 0.7463], ["N", 0.5114, 0.0287, 0.9539], ["O", 0.3001, 0.6298, 0.9584], ["B", 0.2097, 0.2388, 0.9468], ["O", 0.1448, 0.1014, 0.8697], ["O", 0.5025, 0.0205, 0.6721], ["O", 0.5147, 0.5081, 0.9602], ["O", 0.304, 0.0177, 0.7204], ["O", 0.3417, 0.2089, 0.8088], ["O", 0.8797, 0.49, 0.8761], ["Ti", 0.8168, 0.1137, 0.8757], ["O", 0.9378, 0.4986, 0.7161], ["Ti", 0.9549, 0.3351, 0.7064], ["Ti", 0.6561, 0.0256, 0.6922], ["O", 0.6383, 0.8453, 0.818], ["O", 0.2385, 0.9436, 0.7926], ["O", 0.2369, 0.8306, 0.6684], ["O", 0.0622, 0.441, 0.9257], ["O", 0.9696, 0.5958, 0.6661], ["O", 0.18, 0.2525, 0.9171], ["O", 0.2046, 0.3099, 0.6662], ["O", 0.2749, 0.2153, 0.7233], ["Ti", 0.0763, 0.6321, 0.7487], ["O", 0.055, 0.6949, 0.9093], ["O", 0.9982, 0.7403, 0.7683], ["O", 0.1186, 0.2698, 0.9631], ["O", 0.9658, 0.0401, 0.6657], ["N", 0.9796, 0.9136, 0.815], ["O", 0.2459, 0.0981, 0.6654], ["Ti", 0.9501, 0.8348, 0.7421], ["O", 0.3341, 0.48, 0.8731], ["O", 0.2241, 0.3008, 0.7793], ["O", 0.7554, 0.4151, 0.7612], ["O", 0.8127, 0.2284, 0.7394], ["O", 0.3815, 0.6538, 0.7933], ["O", 0.8251, 0.7484, 0.665], ["B", 0.5665, 0.4272, 0.6821], ["Ti", 0.9796, 0.6972, 0.8738], ["Ti", 0.1383, 0.1321, 0.689], ["O", 0.4193, 0.0396, 0.8414], ["B", 0.0634, 0.5205, 0.8097], ["O", 0.9113, 0.9582, 0.7649], ["Ti", 0.501, 0.4508, 0.8658], ["B", 0.6445, 0.3457, 0.8224], ["Ti", 0.5574, 0.6521, 0.795], ["Ti", 0.0704, 0.8143, 0.8116], ["B", 0.2583, 0.2671, 0.8068]]}, "structure_after_r2scan": {"lattice_angstrom": [[9.567, 5.524, 0.0], [-9.567, 5.524, 0.0], [0.0, 0.0, 44.621]], "sites_fractional": [["Ga", 0.9977, 0.5091, 0.6311], ["Ga", 0.175, 0.8346, 0.6308], ["Ga", 0.9971, 0.0007, 0.6266], ["Ga", 0.1673, 0.3278, 0.6272], ["Ga", 0.3335, 0.6676, 0.6275], ["Ga", 0.3249, 0.1605, 0.6275], ["Ga", 0.499, 0.4965, 0.6273], ["Ga", 0.6658, 0.8387, 0.6262], ["Ga", 0.4986, 0.0019, 0.6299], ["Ga", 0.6615, 0.3356, 0.6295], ["Ga", 0.836, 0.6713, 0.6284], ["Ga", 0.835, 0.1696, 0.6325], ["N", 0.1658, 0.6651, 0.6145], ["N", 0.3359, 0.0001, 0.6139], ["N", 0.1627, 0.1638, 0.6119], ["N", 0.3328, 0.4984, 0.6138], ["N", 0.4979, 0.8365, 0.614], ["N", 0.4933, 0.3276, 0.6136], ["N", 0.6643, 0.6683, 0.6145], ["N", 0.833, 0.0064, 0.6129], ["N", 0.6689, 0.1703, 0.6167], ["N", 0.8292, 0.5012, 0.6147], ["N", 0.0077, 0.8362, 0.6151], ["N", 0.0003, 0.3381, 0.6178], ["Ga", 0.1661, 0.6664, 0.571], ["Ga", 0.3337, 0.9995, 0.5707], ["Ga", 0.1665, 0.1663, 0.5694], ["Ga", 0.3334, 0.4998, 0.5704], ["Ga", 0.4994, 0.8342, 0.5704], ["Ga", 0.499, 0.332, 0.5704], ["Ga", 0.6664, 0.6668, 0.5705], ["Ga", 0.8338, 0.002, 0.57], ["Ga", 0.6672, 0.167, 0.5719], ["Ga", 0.8328, 0.5, 0.571], ["Ga", 0.0022, 0.834, 0.571], ["Ga", 0.9993, 0.334, 0.572], ["N", 0.0, 0.5, 0.5563], ["N", 0.1667, 0.8333, 0.5563], ["N", 0.0, 0.0, 0.5563], ["N", 0.1667, 0.3333, 0.5563], ["N", 0.3333, 0.6667, 0.5563], ["N", 0.3333, 0.1667, 0.5563], ["N", 0.5, 0.5, 0.5563], ["N", 0.6667, 0.8333, 0.5563], ["N", 0.5, 0.0, 0.5563], ["N", 0.6667, 0.3333, 0.5563], ["N", 0.8333, 0.6667, 0.5563], ["N", 0.8333, 0.1667, 0.5563], ["Ga", 0.0, 0.5, 0.5124], ["Ga", 0.1667, 0.8333, 0.5124], ["Ga", 0.0, 0.0, 0.5124], ["Ga", 0.1667, 0.3333, 0.5124], ["Ga", 0.3333, 0.6667, 0.5124], ["Ga", 0.3333, 0.1667, 0.5124], ["Ga", 0.5, 0.5, 0.5124], ["Ga", 0.6667, 0.8333, 0.5124], ["Ga", 0.5, 0.0, 0.5124], ["Ga", 0.6667, 0.3333, 0.5124], ["Ga", 0.8333, 0.6667, 0.5124], ["Ga", 0.8333, 0.1667, 0.5124], ["N", 0.1667, 0.6667, 0.498], ["N", 0.3333, 1.0, 0.498], ["N", 0.1667, 0.1667, 0.498], ["N", 0.3333, 0.5, 0.498], ["N", 0.5, 0.8333, 0.498], ["N", 0.5, 0.3333, 0.498], ["N", 0.6667, 0.6667, 0.498], ["N", 0.8333, 1.0, 0.498], ["N", 0.6667, 0.1667, 0.498], ["N", 0.8333, 0.5, 0.498], ["N", 0.0, 0.8333, 0.498], ["N", 1.0, 0.3333, 0.498], ["Ga", 0.1667, 0.6667, 0.4542], ["Ga", 0.3333, 1.0, 0.4542], ["Ga", 0.1667, 0.1667, 0.4542], ["Ga", 0.3333, 0.5, 0.4542], ["Ga", 0.5, 0.8333, 0.4542], ["Ga", 0.5, 0.3333, 0.4542], ["Ga", 0.6667, 0.6667, 0.4542], ["Ga", 0.8333, 1.0, 0.4542], ["Ga", 0.6667, 0.1667, 0.4542], ["Ga", 0.8333, 0.5, 0.4542], ["Ga", 0.0, 0.8333, 0.4542], ["Ga", 1.0, 0.3333, 0.4542], ["N", 0.0, 0.5, 0.4398], ["N", 0.1667, 0.8333, 0.4398], ["N", 0.0, 0.0, 0.4398], ["N", 0.1667, 0.3333, 0.4398], ["N", 0.3333, 0.6667, 0.4398], ["N", 0.3333, 0.1667, 0.4398], ["N", 0.5, 0.5, 0.4398], ["N", 0.6667, 0.8333, 0.4398], ["N", 0.5, 0.0, 0.4398], ["N", 0.6667, 0.3333, 0.4398], ["N", 0.8333, 0.6667, 0.4398], ["N", 0.8333, 0.1667, 0.4398], ["Ga", 0.0, 0.5, 0.396], ["Ga", 0.1667, 0.8333, 0.396], ["Ga", 0.0, 0.0, 0.396], ["Ga", 0.1667, 0.3333, 0.396], ["Ga", 0.3333, 0.6667, 0.396], ["Ga", 0.3333, 0.1667, 0.396], ["Ga", 0.5, 0.5, 0.396], ["Ga", 0.6667, 0.8333, 0.396], ["Ga", 0.5, 0.0, 0.396], ["Ga", 0.6667, 0.3333, 0.396], ["Ga", 0.8333, 0.6667, 0.396], ["Ga", 0.8333, 0.1667, 0.396], ["N", 0.1667, 0.6667, 0.3816], ["N", 0.3333, 1.0, 0.3816], ["N", 0.1667, 0.1667, 0.3816], ["N", 0.3333, 0.5, 0.3816], ["N", 0.5, 0.8333, 0.3816], ["N", 0.5, 0.3333, 0.3816], ["N", 0.6667, 0.6667, 0.3816], ["N", 0.8333, 1.0, 0.3816], ["N", 0.6667, 0.1667, 0.3816], ["N", 0.8333, 0.5, 0.3816], ["N", 0.0, 0.8333, 0.3816], ["N", 1.0, 0.3333, 0.3816], ["H", 0.3333, 1.0, 0.3588], ["H", 0.1667, 0.1667, 0.3588], ["H", 0.3333, 0.5, 0.3588], ["H", 0.5, 0.8333, 0.3588], ["H", 0.6667, 0.6667, 0.3588], ["H", 0.6667, 0.1667, 0.3588], ["H", 0.8333, 0.5, 0.3588], ["H", 0.0, 0.8333, 0.3588], ["H", 1.0, 0.3333, 0.3588], ["Ga", 0.9989, 0.5041, 0.0031], ["Ga", 0.1735, 0.8317, 0.9994], ["Ga", 0.0019, 0.9981, 0.001], ["Ga", 0.1628, 0.3281, 0.0025], ["Ga", 0.3333, 0.6621, 0.0002], ["Ga", 0.3299, 0.1704, 0.9988], ["Ga", 0.5031, 0.4989, 0.0013], ["Ga", 0.6704, 0.8347, 0.9998], ["Ga", 0.5019, 0.0032, 0.9973], ["Ga", 0.6665, 0.3318, 0.9997], ["Ga", 0.8357, 0.6645, 0.9986], ["Ga", 0.8372, 0.1696, 0.0001], ["N", 0.1726, 0.6672, 0.0159], ["N", 0.3361, 0.0053, 0.013], ["N", 0.164, 0.1625, 0.0161], ["N", 0.3334, 0.4955, 0.0143], ["N", 0.5012, 0.8329, 0.0123], ["N", 0.4999, 0.3307, 0.0141], ["N", 0.67, 0.6681, 0.0146], ["N", 0.8349, 0.0022, 0.0144], ["N", 0.6688, 0.166, 0.0143], ["N", 0.8278, 0.499, 0.0151], ["N", 0.004, 0.8287, 0.0137], ["N", 0.0005, 0.3367, 0.0149], ["Ga", 0.168, 0.6676, 0.0587], ["Ga", 0.334, 0.0012, 0.0571], ["Ga", 0.1666, 0.1654, 0.0589], ["Ga", 0.3336, 0.4997, 0.0583], ["Ga", 0.5004, 0.8339, 0.0572], ["Ga", 0.4999, 0.3323, 0.0579], ["Ga", 0.6678, 0.6672, 0.0581], ["Ga", 0.8335, 0.0005, 0.0581], ["Ga", 0.6666, 0.1663, 0.0577], ["Ga", 0.8315, 0.5002, 0.0584], ["Ga", 0.0006, 0.8319, 0.0576], ["Ga", 0.9996, 0.3335, 0.0586], ["N", 0.0, 0.5, 0.0725], ["N", 0.1667, 0.8333, 0.0725], ["N", 0.0, 0.0, 0.0725], ["N", 0.1667, 0.3333, 0.0725], ["N", 0.3333, 0.6667, 0.0725], ["N", 0.3333, 0.1667, 0.0725], ["N", 0.5, 0.5, 0.0725], ["N", 0.6667, 0.8333, 0.0725], ["N", 0.5, 0.0, 0.0725], ["N", 0.6667, 0.3333, 0.0725], ["N", 0.8333, 0.6667, 0.0725], ["N", 0.8333, 0.1667, 0.0725], ["Ga", 0.0, 0.5, 0.1164], ["Ga", 0.1667, 0.8333, 0.1164], ["Ga", 0.0, 0.0, 0.1164], ["Ga", 0.1667, 0.3333, 0.1164], ["Ga", 0.3333, 0.6667, 0.1164], ["Ga", 0.3333, 0.1667, 0.1164], ["Ga", 0.5, 0.5, 0.1164], ["Ga", 0.6667, 0.8333, 0.1164], ["Ga", 0.5, 0.0, 0.1164], ["Ga", 0.6667, 0.3333, 0.1164], ["Ga", 0.8333, 0.6667, 0.1164], ["Ga", 0.8333, 0.1667, 0.1164], ["N", 0.1667, 0.6667, 0.1308], ["N", 0.3333, 1.0, 0.1308], ["N", 0.1667, 0.1667, 0.1308], ["N", 0.3333, 0.5, 0.1308], ["N", 0.5, 0.8333, 0.1308], ["N", 0.5, 0.3333, 0.1308], ["N", 0.6667, 0.6667, 0.1308], ["N", 0.8333, 1.0, 0.1308], ["N", 0.6667, 0.1667, 0.1308], ["N", 0.8333, 0.5, 0.1308], ["N", 0.0, 0.8333, 0.1308], ["N", 1.0, 0.3333, 0.1308], ["Ga", 0.1667, 0.6667, 0.1746], ["Ga", 0.3333, 1.0, 0.1746], ["Ga", 0.1667, 0.1667, 0.1746], ["Ga", 0.3333, 0.5, 0.1746], ["Ga", 0.5, 0.8333, 0.1746], ["Ga", 0.5, 0.3333, 0.1746], ["Ga", 0.6667, 0.6667, 0.1746], ["Ga", 0.8333, 1.0, 0.1746], ["Ga", 0.6667, 0.1667, 0.1746], ["Ga", 0.8333, 0.5, 0.1746], ["Ga", 0.0, 0.8333, 0.1746], ["Ga", 1.0, 0.3333, 0.1746], ["N", 0.0, 0.5, 0.189], ["N", 0.1667, 0.8333, 0.189], ["N", 0.0, 0.0, 0.189], ["N", 0.1667, 0.3333, 0.189], ["N", 0.3333, 0.6667, 0.189], ["N", 0.3333, 0.1667, 0.189], ["N", 0.5, 0.5, 0.189], ["N", 0.6667, 0.8333, 0.189], ["N", 0.5, 0.0, 0.189], ["N", 0.6667, 0.3333, 0.189], ["N", 0.8333, 0.6667, 0.189], ["N", 0.8333, 0.1667, 0.189], ["Ga", 0.0, 0.5, 0.2328], ["Ga", 0.1667, 0.8333, 0.2328], ["Ga", 0.0, 0.0, 0.2328], ["Ga", 0.1667, 0.3333, 0.2328], ["Ga", 0.3333, 0.6667, 0.2328], ["Ga", 0.3333, 0.1667, 0.2328], ["Ga", 0.5, 0.5, 0.2328], ["Ga", 0.6667, 0.8333, 0.2328], ["Ga", 0.5, 0.0, 0.2328], ["Ga", 0.6667, 0.3333, 0.2328], ["Ga", 0.8333, 0.6667, 0.2328], ["Ga", 0.8333, 0.1667, 0.2328], ["N", 0.1667, 0.6667, 0.2472], ["N", 0.3333, 1.0, 0.2472], ["N", 0.1667, 0.1667, 0.2472], ["N", 0.3333, 0.5, 0.2472], ["N", 0.5, 0.8333, 0.2472], ["N", 0.5, 0.3333, 0.2472], ["N", 0.6667, 0.6667, 0.2472], ["N", 0.8333, 1.0, 0.2472], ["N", 0.6667, 0.1667, 0.2472], ["N", 0.8333, 0.5, 0.2472], ["N", 0.0, 0.8333, 0.2472], ["N", 1.0, 0.3333, 0.2472], ["H", 0.3333, 1.0, 0.27], ["H", 0.1667, 0.1667, 0.27], ["H", 0.3333, 0.5, 0.27], ["H", 0.5, 0.8333, 0.27], ["H", 0.6667, 0.6667, 0.27], ["H", 0.6667, 0.1667, 0.27], ["H", 0.8333, 0.5, 0.27], ["H", 0.0, 0.8333, 0.27], ["H", 1.0, 0.3333, 0.27], ["Ti", 0.6264, 0.6277, 0.9342], ["N", 0.6353, 0.9948, 0.8586], ["O", 0.5062, 0.9621, 0.7815], ["N", 0.8934, 0.0212, 0.8461], ["O", 0.2281, 0.8243, 0.9603], ["N", 0.7876, 0.2422, 0.901], ["Ti", 0.2115, 0.3635, 0.7466], ["Ti", 0.5899, 0.6266, 0.728], ["O", 0.8459, 0.1955, 0.9583], ["Ti", 0.8057, 0.2639, 0.7836], ["B", 0.9897, 0.5944, 0.6979], ["O", 0.278, 0.7434, 0.7386], ["O", 0.873, 0.0565, 0.9103], ["Ti", 0.6058, 0.3804, 0.7528], ["O", 0.4832, 0.041, 0.8933], ["N", 0.1495, 0.8575, 0.8555], ["N", 0.6484, 0.2355, 0.808], ["Ti", 0.452, 0.8099, 0.7617], ["B", 0.5825, 0.8673, 0.8421], ["O", 0.9678, 0.9548, 0.961], ["Ti", 0.1973, 0.2855, 0.8728], ["O", 0.8303, 0.1989, 0.6769], ["Ti", 0.6879, 0.1874, 0.94], ["Ti", 0.4298, 0.0788, 0.8018], ["Ti", 0.3109, 0.0519, 0.8754], ["Ti", 0.0083, 0.9435, 0.8575], ["O", 0.0283, 0.2725, 0.879], ["Ti", 0.3476, 0.8835, 0.701], ["O", 0.1185, 0.624, 0.7934], ["O", 0.4267, 0.2659, 0.8731], ["O", 0.124, 0.46, 0.7535], ["B", 0.3542, 0.1363, 0.7327], ["N", 0.6776, 0.4629, 0.8359], ["O", 0.6189, 0.5398, 0.8982], ["O", 0.6801, 0.3234, 0.9585], ["B", 0.7884, 0.6011, 0.8248], ["O", 0.7947, 0.7202, 0.7277], ["Ti", 0.3467, 0.5822, 0.8375], ["O", 0.3673, 0.6522, 0.6674], ["O", 0.9512, 0.3874, 0.8051], ["O", 0.2207, 0.2893, 0.8312], ["O", 0.4622, 0.1923, 0.754], ["O", 0.6153, 0.7138, 0.6956], ["O", 0.4499, 0.759, 0.8499], ["O", 0.5942, 0.4473, 0.7139], ["O", 0.7545, 0.6892, 0.8101], ["O", 0.3731, 0.5033, 0.7245], ["Ti", 0.0055, 0.2582, 0.9259], ["Ti", 0.3621, 0.9289, 0.9306], ["B", 0.392, 0.6896, 0.9331], ["O", 0.8456, 0.1065, 0.788], ["O", 0.5192, 0.9064, 0.7209], ["O", 0.7129, 0.8304, 0.9584], ["Ti", 0.8283, 0.8556, 0.6901], ["O", 0.9256, 0.6406, 0.83], ["B", 0.8439, 0.8396, 0.9572], ["O", 0.1297, 0.4498, 0.6913], ["O", 0.5033, 0.6854, 0.9234], ["O", 0.1582, 0.5188, 0.8347], ["O", 0.5728, 0.5121, 0.7694], ["O", 0.5916, 0.7533, 0.7578], ["O", 0.4862, 0.5327, 0.8279], ["O", 0.0471, 0.7165, 0.7146], ["O", 0.6407, 0.3609, 0.6696], ["B", 0.5263, 0.0231, 0.8656], ["O", 0.899, 0.7817, 0.8802], ["O", 0.0253, 0.9491, 0.7108], ["Ti", 0.8535, 0.9475, 0.8085], ["O", 0.9961, 0.563, 0.9653], ["O", 0.3355, 0.755, 0.9163], ["O", 0.8214, 0.7014, 0.9559], ["O", 0.2614, 0.0028, 0.913], ["B", 0.8438, 0.3705, 0.8895], ["O", 0.4901, 0.4642, 0.6691], ["Ti", 0.3105, 0.4891, 0.6848], ["O", 0.3027, 0.2023, 0.9591], ["Ti", 0.1296, 0.6251, 0.9383], ["O", 0.6988, 0.9151, 0.665], ["N", 0.0549, 0.2187, 0.7244], ["O", 0.7839, 0.9763, 0.7179], ["Ti", 0.8977, 0.0863, 0.7477], ["N", 0.5218, 0.0254, 0.955], ["O", 0.312, 0.6261, 0.9588], ["B", 0.2144, 0.2371, 0.9467], ["O", 0.1678, 0.0997, 0.871], ["O", 0.5118, 0.0087, 0.6722], ["O", 0.5258, 0.5033, 0.9604], ["O", 0.3207, 0.0086, 0.721], ["O", 0.3607, 0.2004, 0.8097], ["O", 0.8932, 0.4859, 0.8768], ["Ti", 0.8336, 0.1026, 0.8763], ["O", 0.9514, 0.4863, 0.719], ["Ti", 0.9615, 0.3202, 0.7079], ["Ti", 0.6657, 0.0135, 0.6926], ["O", 0.6504, 0.8391, 0.819], ["O", 0.2654, 0.9337, 0.7942], ["O", 0.2428, 0.8268, 0.6685], ["O", 0.0756, 0.441, 0.9251], ["O", 0.9778, 0.5744, 0.6682], ["O", 0.1885, 0.2523, 0.917], ["O", 0.2128, 0.3068, 0.6668], ["O", 0.2867, 0.2033, 0.7233], ["Ti", 0.0932, 0.6235, 0.7504], ["O", 0.0703, 0.6963, 0.9103], ["O", 0.0231, 0.7409, 0.769], ["O", 0.1217, 0.267, 0.9629], ["O", 0.9752, 0.0304, 0.6666], ["N", 0.0088, 0.9162, 0.8156], ["O", 0.2587, 0.0971, 0.6658], ["Ti", 0.9668, 0.8245, 0.7419], ["O", 0.3485, 0.4712, 0.8732], ["O", 0.2484, 0.2958, 0.7797], ["O", 0.767, 0.4024, 0.7625], ["O", 0.8277, 0.2196, 0.7409], ["O", 0.3986, 0.6553, 0.7948], ["O", 0.835, 0.7355, 0.6661], ["B", 0.5755, 0.4214, 0.6828], ["Ti", 0.9957, 0.6944, 0.8744], ["Ti", 0.1483, 0.1254, 0.6897], ["O", 0.4393, 0.0344, 0.8437], ["B", 0.0761, 0.5087, 0.811], ["O", 0.9224, 0.9439, 0.7651], ["Ti", 0.5175, 0.4462, 0.8658], ["B", 0.6648, 0.3476, 0.8232], ["Ti", 0.5735, 0.6512, 0.7959], ["Ti", 0.0952, 0.8115, 0.8129], ["B", 0.2768, 0.2586, 0.8073]]}, "definitions": "The barrier for holes is the channel's valence edge less the insulator's, and that for electrons is the insulator's conduction edge less the channel's. By our own rule, the glass's valence edge passes over one filled level for every 20 anions, which in oxides usually puts it 0.2 to 0.7 eV under the highest, and with nitrogen can put it further. Its conduction edge passes over up to as many empty levels that are spread over fewer than ten atoms.", "run_times": ["r²SCAN and HSE06 on the channel's crystal (4 atoms): 11 s on 16 vCPUs (Intel Xeon).", "melt, quench and vibrations of the glass with PET-MAD, 6 runs (111 atoms): 938 to 2,331 s each on 4 vCPUs (AMD EPYC, Intel Xeon).", "r²SCAN relaxation of the glass in the DFT code, 6 runs (111 atoms): 244 to 857 s each on 16 vCPUs (AMD EPYC, Intel Xeon).", "levels of the glass in the DFT code, once with HSE06 and twice with dielectric-dependent PBE0, 6 runs (111 atoms): 307 to 549 s each on 16 vCPUs (AMD EPYC, Intel Xeon).", "melt and quench of the insulator on the channel with PET-MAD, 10 runs (295 atoms): 966 to 1,908 s each on 16 vCPUs (AMD EPYC, Intel Xeon).", "r²SCAN relaxation of the stack in the DFT code, 10 runs (385 atoms): 382 to 1,421 s each on 16 vCPUs (AMD EPYC, Intel Xeon)."]}